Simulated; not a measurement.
{"material": "amorphous SiO₂/largely crystalline HfO₂ with an oxide layer of 75% Na and 25% Ga", "family": "dipole layers between amorphous silica and largely crystalline hafnia", "design": {"dopant": "Ga", "codopant": "Na", "share": 75}, "added_cations_1e14_per_cm2": {"Ga": 1.81, "Na": 5.44}, "method": "Learned potentials made this structure. NEP89 quenched the two films, and PET-MAD relaxed them, and then, with every mass set to 25 u, melted the middle of the stack at 5000 K, held it at 3200 K for 4.5 ps, cooled it to 1400 K in 9 ps and then to 100 K, and relaxed it. r²SCAN at 500 eV (PAW, Γ point, dipole correction) then relaxed it for up to 12 steps, towards 0.12 eV/Å. Atoms tagged 0 stayed where the potentials put them, and those tagged 2 moved as one body. The undoped stacks' and crystalline oxides' values were calculated beforehand in the DFT code, with the same PAW files. A threshold shift is the vacuum step of a blank, which is the same stack with a layer of HfO₂, less this stack's.", "check_against_measurements": "This method missed its check: for six elements, differences between mean shifts were 0.32 V off, where 0.25 was allowed and predicting no change gives 0.44. That supports a large change's direction, and not its size. The other quantities are unchecked. No measured shift was compared for Ga. No measured shift was compared for Na.", "limits": "There is no silicon channel, gate metal or fixed charge, and the layer was put at the interface by hand. The potentials have no explicit long-range electrostatics. PET-MAD's energies favour large dipoles more than r²SCAN's do, so it probably exaggerates differences between layers. The slab's free faces can set its gap. The melt's height is fixed by an assumed volume for each oxide, which the added thickness mostly repeats.", "note": "This is one small glass. Its step scatters from glass to glass by 0.6 to 1.2 V, depending on the layer, so only the mean of many is a prediction. A state's shares are as the DFT code divides it among the atoms, and another division would give other shares.", "zero_of_the_shifts": "The blank only adds HfO₂ to HfO₂, which should shift nothing, yet its vacuum step lies 0.26 ± 0.05 V from that of the stack with no layer, for an unknown cause. So the zero of these shifts is unsure by about that much, and those from the blank were mostly more negative than the measured ones.", "threshold_shift_of_all_cells_V": {"mean": -1.174, "standard_error": 0.081, "cells": 125, "mean_from_the_stack_with_no_layer": -0.91}, "r2SCAN": {"vacuum_step_hafnia_less_silica_eV": -0.347, "slab_gap_eV": 4.07, "highest_filled_state_shares": {"O": 0.94, "Si": 0.0, "Hf": 0.05, "Ga": 0.0, "Na": 0.0}, "lowest_empty_state_shares": {"O": 0.38, "Si": 0.0, "Hf": 0.62, "Ga": 0.0, "Na": 0.0}, "threshold_shift_V": -0.569, "largest_force_left_eV_per_angstrom": 0.1, "dopants": {"Ga": {"effective_coordination_number": 3.97, "oxygen_bond_angstrom": 1.844, "share_of_its_oxygens_on_Si": 0.5, "share_of_its_oxygens_on_Hf": 0.5}, "Na": {"effective_coordination_number": 4.09, "oxygen_bond_angstrom": 2.38, "share_of_its_oxygens_on_Si": 0.43, "share_of_its_oxygens_on_Hf": 0.61}}, "Si_O_Si_bridges": 44, "oxygens_on_one_Si": 8, "O_O_bonds": 0}, "structure_from_the_learned_potentials": {"cell_angstrom": [10.5, 10.5, 29.0], "elements": "O O O O O O O O O O Si O O Si O Si O Si Si Si O O Si O Si Si O O O O O O O O O Si Si Si Si O O O O Si Si Si Si O O O O O O Si O Si Si Si O Si Si O O O Si O O O O O O O O O Hf O O Hf O O O O Hf Hf O Hf Hf O O O O O O O Hf Hf Hf O O O Hf O O O O Hf O O O O O Hf Hf O O O O Hf O O O Hf Hf O O Hf Hf O O O Hf O Hf O O Hf Hf O Hf O Hf O O O Ga Ga Na Na O Na O Na O O O Na O Na", "tags": "11111101011001100110110011000111111010000000110010101101010001010100000021221212222211112112111112211221111222121222221121212211222221111121221111111111111111", "positions_angstrom": [[2.911, 8.453, 12.379], [3.984, 7.454, 17.848], [9.32, 10.064, 11.017], [1.255, 0.512, 10.364], [9.801, 4.961, 11.532], [0.77, 4.364, 13.695], [4.453, 9.65, 7.096], [9.635, 0.176, 13.577], [8.537, 1.467, 6.648], [8.528, 7.132, 10.699], [3.696, 7.048, 12.627], [7.376, 3.233, 5.335], [0.946, 4.693, 7.336], [3.359, 2.067, 12.97], [5.485, 0.161, 10.889], [6.876, 3.673, 9.258], [5.668, 2.308, 6.86], [5.853, 0.559, 12.454], [1.471, 2.141, 10.662], [7.638, 4.477, 6.376], [7.555, 4.636, 10.343], [6.959, 2.115, 9.766], [7.037, 1.801, 6.12], [3.736, 7.984, 9.155], [10.198, 3.801, 12.625], [10.357, 10.283, 9.856], [4.227, 7.091, 6.748], [0.634, 2.072, 6.928], [2.06, 8.692, 7.23], [7.92, 8.76, 12.695], [2.785, 5.827, 13.095], [4.254, 6.456, 11.178], [7.43, 0.839, 12.386], [0.307, 2.624, 11.656], [4.79, 7.376, 13.816], [10.15, 5.696, 7.36], [7.361, 7.499, 11.793], [1.544, 3.213, 7.666], [5.978, 0.838, 9.507], [6.539, 0.26, 5.743], [0.088, 8.867, 9.062], [5.784, 6.479, 8.725], [7.687, 3.846, 7.874], [4.573, 2.698, 7.986], [5.052, 8.806, 14.586], [5.008, 7.22, 9.971], [0.469, 8.68, 7.48], [9.09, 5.178, 6.235], [6.137, 8.05, 10.79], [5.279, 3.87, 8.9], [5.418, 9.845, 13.369], [10.352, 9.984, 6.704], [2.891, 2.34, 11.41], [8.629, 10.212, 12.465], [9.738, 0.863, 8.835], [2.283, 4.739, 14.17], [5.798, 6.813, 7.118], [8.91, 5.62, 10.355], [4.536, 1.378, 8.941], [9.944, 0.983, 7.234], [3.575, 8.362, 7.566], [7.118, 6.287, 12.759], [6.461, 5.6, 6.289], [3.147, 3.348, 13.937], [6.073, 9.755, 6.959], [5.008, 1.898, 12.85], [9.519, 5.755, 8.853], [6.605, 8.215, 6.807], [3.15, 3.108, 7.325], [6.627, 10.364, 8.375], [1.504, 2.949, 9.253], [10.481, 7.232, 6.963], [4.614, 1.308, 21.848], [1.061, 8.607, 14.659], [1.112, 8.029, 23.238], [1.109, 9.283, 21.654], [10.188, 0.27, 16.099], [6.36, 5.445, 22.137], [8.132, 5.135, 17.881], [1.114, 6.558, 21.85], [6.36, 4.07, 23.608], [8.108, 9.285, 21.655], [9.861, 5.446, 22.138], [4.613, 2.778, 23.239], [5.361, 0.75, 17.186], [2.74, 5.909, 17.547], [10.061, 1.134, 18.082], [1.122, 7.426, 17.737], [8.111, 6.56, 21.847], [9.853, 5.182, 19.984], [3.729, 2.461, 19.441], [1.115, 4.032, 21.658], [6.388, 8.043, 19.292], [6.517, 0.125, 20.095], [4.348, 8.361, 19.576], [0.88, 8.729, 19.547], [0.946, 3.685, 19.469], [2.863, 1.63, 23.665], [2.861, 4.071, 23.616], [0.985, 9.924, 17.98], [8.017, 3.991, 19.509], [9.857, 1.631, 23.665], [2.863, 6.881, 23.665], [9.558, 7.806, 19.356], [6.361, 5.22, 20.08], [0.213, 8.814, 16.347], [2.436, 5.346, 15.642], [6.361, 9.321, 23.613], [8.112, 1.313, 21.839], [4.612, 6.56, 21.846], [3.71, 10.191, 19.298], [9.859, 0.195, 22.138], [4.665, 4.184, 19.46], [6.36, 6.879, 23.664], [9.861, 6.881, 23.664], [4.618, 9.284, 21.653], [4.609, 4.033, 21.656], [2.861, 0.195, 22.138], [2.547, 7.817, 20.12], [1.25, 2.121, 18.318], [1.11, 1.308, 21.854], [5.13, 1.138, 19.075], [4.613, 8.029, 23.237], [0.852, 4.882, 17.874], [2.862, 9.322, 23.606], [8.111, 2.779, 23.234], [9.112, 1.616, 14.978], [7.28, 1.064, 15.203], [8.111, 4.037, 21.652], [6.366, 1.628, 23.662], [8.111, 8.03, 23.239], [9.86, 4.073, 23.609], [6.364, 0.193, 22.137], [2.771, 5.039, 19.758], [4.465, 4.82, 17.613], [9.813, 6.222, 18.046], [7.958, 9.188, 19.535], [9.869, 10.372, 19.967], [1.111, 2.781, 23.242], [6.374, 2.851, 19.009], [2.862, 5.443, 22.142], [9.856, 9.322, 23.61], [9.275, 7.442, 16.471], [8.112, 10.161, 17.788], [2.406, 9.481, 13.872], [6.795, 10.333, 16.475], [6.679, 2.895, 16.698], [6.177, 6.58, 17.55], [9.084, 2.424, 16.812], [7.977, 7.312, 14.625], [9.012, 3.178, 13.528], [6.915, 4.094, 12.692], [9.57, 2.664, 19.51], [2.579, 0.752, 13.43], [6.287, 8.725, 15.642], [3.235, 9.896, 10.672], [3.686, 9.354, 15.23], [2.995, 0.224, 17.041]]}, "structure_after_r2SCAN": {"cell_angstrom": [10.5, 10.5, 29.0], "elements": "O O O O O O O O O O Si O O Si O Si O Si Si Si O O Si O Si Si O O O O O O O O O Si Si Si Si O O O O Si Si Si Si O O O O O O Si O Si Si Si O Si Si O O O Si O O O O O O O O O Hf O O Hf O O O O Hf Hf O Hf Hf O O O O O O O Hf Hf Hf O O O Hf O O O O Hf O O O O O Hf Hf O O O O Hf O O O Hf Hf O O Hf Hf O O O Hf O Hf O O Hf Hf O Hf O Hf O O O Ga Ga Na Na O Na O Na O O O Na O Na", "tags": "11111101011001100110110011000111111010000000110010101101010001010100000021221212222211112112111112211221111222121222221121212211222221111121221111111111111111", "positions_angstrom": [[2.768, 8.338, 12.299], [3.748, 7.296, 17.7], [9.28, 10.012, 10.974], [1.254, 0.486, 10.34], [9.792, 4.921, 11.512], [0.689, 4.193, 13.665], [4.453, 9.65, 7.096], [9.625, 0.179, 13.492], [8.537, 1.467, 6.648], [8.517, 7.113, 10.705], [3.559, 6.939, 12.552], [7.376, 3.233, 5.335], [0.946, 4.693, 7.336], [3.304, 1.981, 12.936], [5.456, 0.124, 10.855], [6.876, 3.673, 9.258], [5.668, 2.308, 6.86], [5.802, 0.455, 12.442], [1.443, 2.116, 10.644], [7.638, 4.477, 6.376], [7.545, 4.64, 10.334], [6.958, 2.116, 9.766], [7.037, 1.801, 6.12], [3.736, 7.984, 9.155], [10.11, 3.706, 12.573], [10.345, 10.274, 9.852], [4.227, 7.091, 6.748], [0.634, 2.072, 6.928], [2.06, 8.692, 7.23], [7.908, 8.709, 12.699], [2.66, 5.677, 12.954], [4.211, 6.398, 11.127], [7.376, 0.755, 12.339], [0.222, 2.551, 11.584], [4.612, 7.255, 13.774], [10.15, 5.696, 7.36], [7.331, 7.47, 11.777], [1.544, 3.213, 7.666], [5.978, 0.838, 9.507], [6.539, 0.26, 5.743], [0.088, 8.867, 9.062], [5.784, 6.479, 8.725], [7.687, 3.846, 7.874], [4.573, 2.698, 7.986], [4.878, 8.702, 14.506], [4.988, 7.2, 9.968], [0.469, 8.68, 7.48], [9.09, 5.178, 6.235], [6.111, 8.03, 10.784], [5.279, 3.87, 8.9], [5.322, 9.694, 13.27], [10.352, 9.984, 6.704], [2.856, 2.346, 11.391], [8.601, 10.162, 12.426], [9.738, 0.863, 8.835], [2.195, 4.626, 14.086], [5.798, 6.813, 7.118], [8.906, 5.608, 10.354], [4.536, 1.378, 8.941], [9.944, 0.983, 7.234], [3.575, 8.362, 7.566], [7.028, 6.245, 12.708], [6.461, 5.6, 6.289], [3.092, 3.247, 13.926], [6.073, 9.755, 6.959], [4.947, 1.784, 12.853], [9.519, 5.755, 8.853], [6.605, 8.215, 6.807], [3.15, 3.108, 7.325], [6.627, 10.364, 8.375], [1.504, 2.949, 9.253], [10.481, 7.232, 6.963], [4.337, 1.125, 21.692], [0.896, 8.537, 14.554], [0.835, 7.846, 23.082], [0.832, 9.1, 21.499], [9.971, 0.163, 16.015], [6.084, 5.262, 21.981], [7.874, 5.0, 17.712], [0.837, 6.375, 21.694], [6.083, 3.887, 23.452], [7.831, 9.102, 21.499], [9.584, 5.263, 21.982], [4.337, 2.595, 23.083], [5.148, 0.649, 16.996], [2.509, 5.761, 17.465], [9.789, 0.971, 18.011], [0.884, 7.281, 17.618], [7.834, 6.378, 21.692], [9.584, 5.026, 19.816], [3.489, 2.256, 19.251], [0.838, 3.849, 21.502], [6.142, 7.855, 19.145], [6.257, -0.061, 19.938], [4.1, 8.199, 19.428], [0.629, 8.547, 19.412], [0.664, 3.544, 19.317], [2.586, 1.447, 23.509], [2.584, 3.888, 23.46], [0.746, 9.784, 17.883], [7.75, 3.843, 19.345], [9.58, 1.448, 23.509], [2.587, 6.698, 23.51], [9.297, 7.636, 19.207], [6.094, 5.041, 19.92], [0.019, 8.699, 16.23], [2.297, 5.28, 15.529], [6.084, 9.138, 23.457], [7.835, 1.13, 21.683], [4.335, 6.377, 21.69], [3.48, 10.015, 19.098], [9.582, 0.012, 21.982], [4.406, 3.979, 19.319], [6.083, 6.696, 23.508], [9.585, 6.698, 23.508], [4.341, 9.101, 21.497], [4.332, 3.85, 21.501], [2.584, 0.012, 21.982], [2.306, 7.63, 19.968], [0.981, 1.972, 18.189], [0.834, 1.125, 21.699], [4.902, 0.959, 18.896], [4.336, 7.846, 23.081], [0.59, 4.727, 17.704], [2.585, 9.139, 23.45], [7.835, 2.596, 23.078], [8.929, 1.531, 14.911], [7.114, 0.892, 15.031], [7.835, 3.854, 21.496], [6.089, 1.445, 23.506], [7.834, 7.847, 23.083], [9.583, 3.89, 23.453], [6.087, 0.01, 21.981], [2.504, 4.851, 19.604], [4.214, 4.645, 17.487], [9.559, 6.07, 17.878], [7.698, 8.998, 19.396], [9.594, 10.2, 19.832], [0.835, 2.598, 23.086], [6.132, 2.678, 18.857], [2.586, 5.26, 21.986], [9.58, 9.14, 23.454], [9.085, 7.327, 16.316], [7.888, 10.009, 17.664], [2.249, 9.397, 13.774], [6.6, 10.22, 16.348], [6.359, 2.767, 16.528], [5.908, 6.366, 17.438], [8.781, 2.285, 16.741], [7.718, 7.207, 14.606], [8.885, 3.118, 13.44], [6.88, 4.046, 12.642], [9.306, 2.504, 19.401], [2.485, 0.655, 13.288], [6.096, 8.596, 15.57], [3.214, 9.857, 10.695], [3.525, 9.302, 15.122], [2.673, 0.276, 16.946]]}, "run_times": ["melt and quench of 2 cells with the learned potential PET-MAD, 64 runs (158 atoms): 2,685 to 6,241 s each on 4 vCPUs (AMD EPYC, Intel Xeon).", "r²SCAN relaxation, 125 runs (158 atoms): 138 to 780 s each on 16 vCPUs (AMD EPYC, Intel Xeon).", "HSE06 single point, 4 runs (158 atoms): 514 to 1,085 s each on 16 vCPUs (AMD EPYC, Intel Xeon)."]}